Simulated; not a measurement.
{"formula": "EuCl2", "space_group": "Pnma", "property": "a calculation that gave no result", "of": {"calculation": "magnetocrystalline anisotropy", "settings": {"functional": "r2SCAN", "self-consistent": true}}, "method": {"name": "magnetocrystalline anisotropy, for the crystal as relaxed in r²SCAN+rVV10", "program": "dft"}, "notes": ["The remaining notes are on the crystal's structure and ground state.", "r²SCAN can make the volume of a compound of divalent Eu 5% too small.", "Going by its formulas, the lowest mixture of competing phases holds more trivalent Eu than the crystal does. r²SCAN binds that ion too weakly, and so puts the crystal too low against that mixture, by up to about 30 meV per atom.", "r²SCAN puts europium's filled 4f states too high, so the real gap may be much wider than r²SCAN's.", "r²SCAN+rVV10 can choose the wrong magnetic order, or give one to a crystal that really has none."], "structure": {"cell": {"a": 7.447, "b": 4.435, "c": 8.902}, "sites": [["Eu", "4c", 0.2496, 0.25, 0.118], ["Cl", "4c", 0.0248, 0.25, 0.8334], ["Cl", "4c", 0.1435, 0.25, 0.4291]], "relaxed_in": "r²SCAN+rVV10", "starting_structure": "a calculated one from the Materials Project"}, "ground_state": {"method": "r²SCAN+rVV10", "program": "dft", "energy_above_hull_meV_per_atom": 0, "magnetic_order": "ferromagnetic"}, "notes_on_the_results": {"notes": ["The anisotropy is not settled, since the spins' response to spin–orbit coupling comes out unstable. An unstable response may be the method's fault, or the calculated collinear order may be no minimum."]}, "run_times": {"this_calculation": ["r²SCAN single point with force-theorem magnetic anisotropy, stopped by an error, 3 runs (12 atoms, 45 k-points, spin-polarised): 27 to 44 s each on 16 vCPUs (AMD EPYC), summing to 99 s."]}}